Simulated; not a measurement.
{"formula": "C18H18Br2N2", "space_group": "P2_1/c", "property": "point defect", "of": {"defect": "P on N's site"}, "method": {"name": "r²SCAN+rVV10 supercell at one k-point, searched from several starting structures in PBEsol, relaxed in VASP, given its energies by single points in our DFT code, corrected for its size, and set against HSE06's band edges", "program": "VASP 6.6.1 for the supercells' structures, with our DFT code for their energies, our DFT code for the band edges and the permittivity, and pydefect 0.10.1 for the correction", "known_error": "This sort of defect wasn't checked systematically, but donors' levels deeper than 0.1 eV were 0.4 eV from measured ones on average, and anion vacancies' 0.6 eV; formation energies were 0.5 eV off for Schottky and Frenkel pairs, nearly all in halides, and a like calculation of neutral oxygen vacancies was 0.8 eV off. All those tests but the oxygen vacancies' had VASP's energies for the supercells, and not our DFT code's. The cells weren't relaxed again in our DFT code, which would usually change the energies only slightly. A capture's relaxation and emission peak are more sensitive to that."}, "notes": ["Charges from +2 to −2 were calculated, in a supercell of 160 atoms whose images lie 12.4 Å apart. There, at one mean-value k-point, away from Γ, VASP relaxed 17 defect structures with PBEsol, and then, with r²SCAN+rVV10, the best at each charge that the defect held. A relaxation stops, often at its first step in the second functional, once it is predicted to gain under 4 meV more in the first or 8 meV in the second, and that gain is counted. One that runs out of steps may have up to 50 meV left. The size correction (after Kumagai and Oba) uses a static permittivity taken as 2.7 to 4.0 by axis. In our DFT code's perturbation theory with r²SCAN a polar vibration is too near zero in frequency to fix the permittivity, and that vibration is taken as real and very soft.", "The remaining notes are on the crystal's structure and ground state.", "In a crystal of molecules, the gap in r²SCAN+rVV10 was typically 35 to 45% narrower than by G₀W₀ in our tests."], "caution": "Some of these results are doubtful; see the notes after them.", "values": {"host_band_gap_eV": 4.16, "stable_charges": [2, 0], "transition_levels": [{"charges": "+2/0", "above_valence_band_eV": 0.27, "below_conduction_band_eV": 3.89}], "formation_energy_with_fermi_level_at_valence_band_top_eV": {"+2": -0.68, "+1": -0.08, "0": -0.15, "-1": 4.29}, "formation_energy_with_fermi_level_in_mid_gap_eV": -0.15, "growth_for_these_energies": {"chemical_potentials_from_elements_at_0_K_eV": {"P": -0.05, "N": -1.03}, "in_equilibrium_with": ["the phases into which the crystal would decompose, in its place", "elemental C", "solid CH₄ from the Materials Project", "solid NH₄Br from the Materials Project", "solid C₄H₁₂PBr"]}, "capture_of_a_carrier": {"charge_before": 2, "captures": "electron", "zero_phonon_line_eV": 3.56, "relaxation_energy_eV": 0.63, "mean_phonon_energy_meV": 57, "huang_rhys_factor": null, "classical_barrier_to_nonradiative_capture_eV": null, "emission_peak_if_radiative_eV": 2.92, "emission_width_at_300_K_eV": 0.5}}, "structure": {"cell": {"a": 11.136, "b": 9.302, "c": 8.221, "beta": 98.41}, "sites": [["C", "4e", 0.0049, 0.1863, 0.4483], ["C", "4e", 0.0099, 0.0305, 0.2155], ["C", "4e", 0.0559, 0.6169, 0.1899], ["C", "4e", 0.1301, 0.1745, 0.4892], ["C", "4e", 0.1346, 0.0169, 0.2541], ["C", "4e", 0.1866, 0.638, 0.2363], ["C", "4e", 0.193, 0.0906, 0.3905], ["C", "4e", 0.3699, 0.6312, 0.4157], ["C", "4e", 0.433, 0.0105, 0.9675], ["H", "4e", 0.039, 0.0264, 0.8885], ["H", "4e", 0.0463, 0.7514, 0.9766], ["H", "4e", 0.1853, 0.5474, 0.6776], ["H", "4e", 0.1775, 0.2293, 0.596], ["H", "4e", 0.2353, 0.6827, 0.1406], ["H", "4e", 0.3879, 0.7073, 0.5184], ["H", "4e", 0.3868, 0.0607, 0.0617], ["H", "4e", 0.4076, 0.6782, 0.311], ["H", "4e", 0.4224, 0.0838, 0.862], ["N", "4e", 0.2401, 0.6097, 0.3803], ["Br", "4e", 0.3646, 0.0757, 0.4434]], "relaxed_in": "r²SCAN+rVV10", "starting_structure": "a measured one from the Crystallography Open Database"}, "ground_state": {"method": "r²SCAN+rVV10", "program": "our DFT code", "energy_above_hull_meV_per_atom": 255, "magnetic_order": "none"}, "notes_on_the_results": {"notes": ["Its formation energy is below zero at every Fermi level, so either the crystal takes up this defect in bulk, or a competing phase that would limit it isn't listed.", "Aligned by the mean electrostatic potential, HSE06's valence-band top lies 0.36 eV below r²SCAN+rVV10's, and its conduction-band bottom 0.41 eV above r²SCAN+rVV10's, whose gap is 3.38 eV with the supercell's settings. Unless it is said below, a deep level stays put while those edges move, so its depth changes by that edge's shift.", "The formation energies and levels are from single points in our DFT code with r²SCAN+rVV10, at the same k-point, on the structures that VASP relaxed: the perfect cell's and the defect's at charges of +2, +1, 0 and −1. The elements' energies are our DFT code's too, as the chemical potentials are. The structures, the spins, the orbitals that decide which states count and the relaxation that follows a capture are VASP's. So are r²SCAN's own gap and band edges above, and the energy by which the perfect crystal traps a carrier, which therefore compares only roughly with the energies here.", "The level (+2/0) takes more than one electron at once (negative U), and there the charge +1 lies 0.33 eV higher. No negative state was found to be stable in the gap (though the crossing (0/−1) lies only 0.29 eV inside the conduction band).", "At a charge of 0, it has 2 C at 1.68 to 1.83 Å, where N had 2 C at 1.27 to 1.45 Å. At a charge of +2, it has 1 H at 1.39 Å and 1 C at 1.67 Å, where N had 2 C at 1.27 to 1.45 Å (of which 1 C is now 1.81 Å away), and lies 1.1 Å off the site, and one H atom has moved 4.1 Å off its site.", "By these energies the crystal can't form from Br₂, H₂ and N₂ at 1000 K and 1 bar (−1.08 eV for Br, −0.71 eV for H and −1.03 eV for N), so, of the growths that its competing phases allow, the one that needs the least of those gases is taken, whether or not it is the best. These energies put the crystal 255 meV per atom above its competing phases of other formulas, so it is taken as level with them, which narrows the chemical potentials' range or fixes them.", "At a charge of +2 the defect can capture an electron from the conduction-band bottom, which frees 3.56 eV. The atoms then move, by 7.4 amu^½ Å in mass-weighted distance, and give 0.63 eV to phonons, so the emission peaks at 2.92 eV. Of that relaxation, 0.04 eV is the correction for the cell's size, mostly for the ions' polarisation beyond it. The motion and its forces are only those within the cell. By the forces that set off that motion, the phonons' mean energy is 57 meV. That makes the band 0.45 eV wide at half its height in the cold, and 0.50 eV at 300 K. The classical barrier to capture and the Huang–Rhys factor are too sensitive to the small forces that were left on the initial structure to be given. Any error in HSE06's gap passes into these energies. This capture is at the level (+2/+1), 0.60 eV above the valence-band top and 3.56 eV below the conduction-band bottom. That isn't among the levels above, since the state at a charge of +1 misses being stable by 0.33 eV where it comes nearest. In that state, with one unpaired electron and 32% of the atoms' spin on one C, it has 1 H at 1.41 Å, where N had 2 C at 1.27 to 1.45 Å (of which 2 C are now 1.76 to 1.83 Å away), and lies 1.1 Å off the site, and one H atom has moved 3.5 Å off its site. Stiff modes rule the phonons' mean energy, and far softer ones the atoms' motion, so a Huang–Rhys factor made from that energy couldn't be trusted. In our tests in GaN, this method's emission peaks were 0.15 to 0.9 eV too low.", "That near the valence-band top, and at so high a charge, (+2/0) may not lie in the gap at all, given the error of the correction for the cell's size.", "With the Fermi level less than 0.34 eV above the valence-band top its energy is below zero, so it would form until it had pushed the Fermi level back. No growth is in equilibrium with so unstable a crystal. Its own atoms' chemical potentials are on average 0.26 eV higher than those that are used, and one element's may be many times that, which would shift the formation energies, but not the levels.", "At a charge of −1, where it isn't stable, the last carriers may be the band's own, which only so small a cell holds near the defect. The size correction reaches 2.0 eV, so the energy at a charge of +2 is less sure. The level (+2/0) lies inside r²SCAN's own valence band, and would leave the gap if it moved with that edge to HSE06's. By this method, the last hole at a charge of +2 is bound hardly more deeply, if at all, than one that traps itself in the perfect crystal, which gains 0.47 eV with its self-interaction avoided. So it may belong or pass to the host, and that charge may not be stable. An electron that might trap itself beside it wasn't sought. Only the nearest neighbours are listed, so longer bonds may be left out. HSE06 often makes so wide a gap too narrow, by a few tenths of an eV or, in the widest, by over 2 eV, so levels may lie further from one edge or both than is given, and one just inside the true gap may be missed. The edges' error also passes into the formation energies of charged states, and of those with a shallow or localised carrier."]}, "run_times": {"this_property": ["Our DFT code, r²SCAN single point, 2 runs (80 atoms): 9 s (12 k-points) and 15 s (54 k-points) on 16 vCPUs.", "Our DFT code, r²SCAN single point with band energies, 3 runs (80 atoms): from 21 s (12 k-points, bands at 20 k-points) to 30 s (12 k-points, bands at 51 k-points) on 16 vCPUs (Intel Xeon), summing to 74 s.", "Our DFT code, HSE06 single point with band energies (80 atoms, 8 k-points, bands at 1 k-point): 1.9 min on 32 vCPUs (Intel Xeon).", "Our DFT code, r²SCAN DFPT Γ-point phonons, permittivity and Born charges with their ground state (80 atoms, 12 k-points, further k-points of its own for the field's response): 5.4 min on 16 vCPUs (Intel Xeon).", "pydefect, finite-size charge corrections, 19 runs: 2 s each on 4 vCPUs (AMD EPYC), summing to 38 s.", "Our DFT code, r²SCAN+rVV10 single point, 5 runs (160 atoms, 1 k-point): from 51 s (spin-polarised, charged cell) to 3.1 min on 4 vCPUs (Intel Xeon), summing to 8.4 min.", "Our DFT code, r²SCAN+rVV10 single point with band energies (80 atoms, 24 k-points, bands at 4 k-points): 1.8 min on 4 vCPUs (Intel Xeon).", "Its runs, timed or not, include those on the perfect crystal, and any on an element, but not those behind its hull of competing phases."]}}